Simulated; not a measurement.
{"formula": "Tl2Sc2USe6", "space_group": "C2/m", "property": "refractive index and optical absorption", "method": {"name": "r²SCAN+rVV10 by independent particles, moved to HSE06's gap, without excitons, local fields, phonons or spin–orbit coupling", "program": "dft", "known_error": "We have no test on magnets, and in our tests on 54 other crystals with direct gaps over 1.2 eV, it missed the refractive index measured below the gap by 3% on average."}, "notes": ["Spin–orbit coupling, which is left out, splits a partly filled f shell, and may change the gap and this spectrum markedly.", "The onsets share the error of HSE06's gap. We have no test on such magnets, and in our tests on four magnetic dioxides of actinides HSE06 missed the measured gap by 0.3 eV on average.", "Coordinates of k are in the reciprocal axes of the conventional cell.", "The remaining notes are on the crystal's structure and ground state.", "A partly filled 5f shell has several states in r²SCAN, and a calculation can end in one that is up to 0.1 eV per atom above the lowest, with another gap and another ranking of the magnetic orders.", "The ground state's moments on uranium are the spins alone, without the orbital moments that spin–orbit coupling brings. The real moments on uranium, and their order, may be quite different, or they may vanish.", "r²SCAN puts the filled 5f levels of uranium too high and the empty ones too low, so the real gap may be much wider than r²SCAN's.", "r²SCAN+rVV10 can choose the wrong magnetic order, or give one to a crystal that really has none."], "caution": "The crystal's structure or ground state is in some doubt; see the notes after the results.", "values": {"refractive_index_at_long_wavelengths": 2.56, "electronic_permittivity": 6.55, "refractive_index_at_589_nm": 2.76, "refractive_index_at_589_nm_by_polarisation": {"at 7° from c": 2.69, "at 14° from a": 2.79, "at 10° from b": 2.81}, "birefringence_at_long_wavelengths": 0.054, "birefringence_at_589_nm": 0.119, "abbe_number": null, "onset_of_direct_absorption_at_1_per_μm_eV": 2.31, "onset_above_band_gap_eV": 0.58, "onset_of_direct_absorption_at_10_per_μm_eV": 3.4, "direct_absorption_at_589_nm_per_μm": 0, "efficiency_of_an_ideal_solar_cell_0.5_μm_thick_by_direct_absorption_percent": 10.3}, "structure": {"cell": {"a": 6.858, "b": 12.006, "c": 8.03, "beta": 106.51}, "sites": [["Tl", "4g", 0, 0.1631, 0], ["Sc", "4h", 0, 0.3319, 0.5], ["U", "2c", 0, 0, 0.5], ["Se", "4i", 0.2806, 0, 0.3016], ["Se", "8j", 0.2372, 0.1723, 0.6988]], "relaxed_in": "r²SCAN+rVV10", "starting_structure": "a calculated one from the Alexandria database"}, "ground_state": {"method": "r²SCAN+rVV10", "program": "dft", "energy_above_hull_meV_per_atom": 16, "magnetic_order": "ferromagnetic", "kind_of_order_is_decided_in_this_method": false}, "notes_on_the_results": {"notes": ["Every transition is moved up by 1.46 eV, which makes the least direct gap 2.14 eV, as in HSE06. The band gap in HSE06 is 1.74 eV, and without a phonon or the flip of a spin nothing is absorbed between the two.", "The transition across r²SCAN+rVV10's least direct gap, at the zone-boundary point k = (0, 1, 0.5), is forbidden or nearly so: its Kane energy 2|p|²/m is under 0.01 eV. The first transition at that point whose mean Kane energy is 1 eV or more lies 1.66 eV higher.", "Some polarisation reaches 1 per μm at 2.29 eV, and at 2.57 eV all of them do, a spread of 0.29 eV. The first polarisation lies at 33° from b and the last at 12° from c, 89° apart.", "Up to 9 eV, the mean ε₂, smoothed by 0.1 eV, has peaks of 9.8 at 4.7 eV and 11 at 6.2 eV.", "The mean index rises by 0.1396 from 656 to 486 nm, for an Abbe number of 12.6, which doesn't count, since the crystal absorbs at or near those wavelengths.", "Sunlight (AM1.5G) offers 21.4 mA/cm² above the band gap of 1.74 eV, of which a film 500 nm thick on a mirror, with no reflection at its front, absorbs 7.9 by direct transitions. With only the radiative loss of a perfect absorber with that gap, a film's efficiency would be 10.3%. That is as uncertain as the absorption near the edge.", "The shift exceeds the gap that it corrects, so the strength of the absorption near the edge is uncertain. Where that absorption is strong, the index is uncertain too, even at long wavelengths. In a magnet one shift for all transitions is crude, and those within an ion's own shell, which colour many such crystals, are missing. Its magnetic order, with its orbitals, has less symmetry than the given structure, and so adds to any difference between polarisations. Domains, or warmth, would average that part out. With Tl and uranium, spin–orbit coupling could lower the edge by anything from almost nothing to about 1.2 eV, and no value from this spectrum is corrected for that. If p, d or f levels of Tl and uranium form a band edge, spin–orbit coupling mixes them, which can brighten a weak or forbidden transition, though not one that parity forbids, and can shrink the spread between polarisations. r²SCAN+rVV10 misplaces the f levels of uranium, so the transitions from or to them are unreliable.", "The remaining notes are on the crystal's structure and ground state.", "The magnetic order is undecided, since the lowest states are too close to rank with confidence.", "The gap depends on the order: in r²SCAN+rVV10 and on the same k-points, another state, with opposed spins and no net moment, has a gap that is 0.15 eV wider.", "A distortion to a lower symmetry strains the crystal by up to 0.4%, which is averaged out in the structure that is given."]}, "run_times": {"this_property": ["HSE06 single point with band energies, with its SCF unconverged, 2 runs (11 atoms, 3×3×3 k-mesh, bands at 8 k-points, spin-polarised): 76 s to 2.2 min each on 16 vCPUs.", "PBEsol+U single point, 2 runs (11 atoms, 12 k-points, spin-polarised): 23 s to 4.4 min each on 4 vCPUs (Intel Xeon).", "PBEsol+U search for the lowest filling of the orbitals (11 atoms, 12 k-points, spin-polarised, light settings): 4.6 min on 4 vCPUs (Intel Xeon).", "HSE06 single point with band energies (11 atoms, 3×3×3 k-mesh, bands at 8 k-points, spin-polarised): 87 min on 16 vCPUs (Intel Xeon).", "r²SCAN+rVV10 single point with independent-particle optics, with its SCF unconverged (11 atoms, 140 k-points, 79 empty bands, spin-polarised): 2.2 min on 16 vCPUs (AMD EPYC).", "r²SCAN+rVV10 single point with independent-particle optics (11 atoms, 140 k-points, 79 empty bands, k·p interpolation between the k-points, spin-polarised): 22 min on 32 vCPUs (Intel Xeon).", "r²SCAN+rVV10 single point with independent-particle optics (11 atoms, 140 k-points, 1 k-point for the optics, 40 empty bands, spin-polarised): 5.7 min on 16 vCPUs (AMD EPYC).", "Together these used 39 vCPU-hours."]}}